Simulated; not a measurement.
{"formula": "Na3OsO4(OH)2", "space_group": "P2_1/m", "property": "infrared spectrum", "method": {"name": "r²SCAN, from the harmonic vibrations at Γ and the Born charges, with those charges from Berry phases, and with the electronic permittivity in HSE06", "program": "dft", "known_error": "In our tests of r²SCAN on 200 measured infrared and Raman lines of 41 crystals, half of the frequencies were within 1.6% and nine in ten within 7%, soft ones worst, but no intensity was compared with a measurement; none of those tests was on a magnet."}, "notes": ["In our tests HSE06's electronic permittivity was 5% below the measured one in MnO, and 7 to 25% below PBEsol+U's in four oxides.", "By symmetry, the optical modes are 20Ag + 16Bg, seen in Raman spectra alone; and 15Au + 18Bu, seen in infrared spectra alone.", "Only a few kinds of bond are examined in naming a mode's motion, so it may also stretch others.", "The lines are at their harmonic, transverse frequencies. Stability away from Γ wasn't calculated. Intensities are areas, averaged over directions and for a mole of the formula as it's written. A relative one has the largest as 100, and is null where symmetry forbids the line. Brackets give the direction of the field that is absorbed. Only the main shares of the kinetic energy are given.", "Harmonic stretches of bonds to H lie several per cent above the real ones.", "The values leave out spin–orbit coupling.", "The remaining notes are on the crystal's structure and ground state.", "The magnetic orders were compared without spin–orbit coupling, which is strong on Os, and can change which is lowest.", "r²SCAN can choose the wrong magnetic order, or give one to a crystal that really has none."], "caution": "The crystal's structure or ground state is in some doubt; see the notes after the results.", "values": {"infrared_active_lines": 33, "strongest_line_cm-1": 3562, "its_intensity_km_per_mol": 1218, "total_intensity_km_per_mol": 6128, "highest_polar_longitudinal_frequency_cm-1": 3589, "lines": [{"frequency_cm-1": 57, "symmetry": "Ag", "relative_intensity": null, "raman_active": true, "kinetic_energy": "Os 61%, O 31%"}, {"frequency_cm-1": 78, "symmetry": "Au (∥ b)", "relative_intensity": 1, "raman_active": false, "kinetic_energy": "O 62%, Na 36%"}, {"frequency_cm-1": 79, "symmetry": "Ag", "relative_intensity": null, "raman_active": true, "kinetic_energy": "Os 63%, O 25%"}, {"frequency_cm-1": 86, "symmetry": "Bg", "relative_intensity": null, "raman_active": true, "kinetic_energy": "Os 58%, O 26%, Na 16%"}, {"frequency_cm-1": 89, "symmetry": "Au (∥ b)", "relative_intensity": 6, "raman_active": false, "kinetic_energy": "Na 53%, O 42%"}, {"frequency_cm-1": 105, "symmetry": "Bg", "relative_intensity": null, "raman_active": true, "kinetic_energy": "Na 58%, O 30%"}, {"frequency_cm-1": 108, "symmetry": "Ag", "relative_intensity": null, "raman_active": true, "kinetic_energy": "O 71%, Na 23%"}, {"frequency_cm-1": 125, "symmetry": "Bu (⊥ b)", "relative_intensity": 4, "raman_active": false, "kinetic_energy": "O 65%, Na 31%"}, {"frequency_cm-1": 145, "symmetry": "Bg", "relative_intensity": null, "raman_active": true, "kinetic_energy": "Na 88%"}, {"frequency_cm-1": 145, "symmetry": "Ag", "relative_intensity": null, "raman_active": true, "kinetic_energy": "Na 85%"}, {"frequency_cm-1": 146, "symmetry": "Au (∥ b)", "relative_intensity": 0, "raman_active": false, "kinetic_energy": "Na 86%"}, {"frequency_cm-1": 158, "symmetry": "Bu (⊥ b)", "relative_intensity": 13, "raman_active": false, "kinetic_energy": "Na 71%, O 22%"}, {"frequency_cm-1": 163, "symmetry": "Bu (⊥ b)", "relative_intensity": 5, "raman_active": false, "kinetic_energy": "Na 82%"}, {"frequency_cm-1": 164, "symmetry": "Au (∥ b)", "relative_intensity": 2, "raman_active": false, "kinetic_energy": "Na 87%"}, {"frequency_cm-1": 176, "symmetry": "Bg", "relative_intensity": null, "raman_active": true, "kinetic_energy": "O 50%, Na 48%"}, {"frequency_cm-1": 182, "symmetry": "Ag", "relative_intensity": null, "raman_active": true, "kinetic_energy": "Na 87%"}, {"frequency_cm-1": 193, "symmetry": "Bg", "relative_intensity": null, "raman_active": true, "kinetic_energy": "O 75%, Na 20%"}, {"frequency_cm-1": 194, "symmetry": "Bu (⊥ b)", "relative_intensity": 0, "raman_active": false, "kinetic_energy": "Na 89%"}, {"frequency_cm-1": 198, "symmetry": "Bg", "relative_intensity": null, "raman_active": true, "kinetic_energy": "Na 78%, O 21%"}, {"frequency_cm-1": 211, "symmetry": "Ag", "relative_intensity": null, "raman_active": true, "kinetic_energy": "Na 88%"}, {"frequency_cm-1": 212, "symmetry": "Bg", "relative_intensity": null, "raman_active": true, "kinetic_energy": "Na 51%, O 47%"}, {"frequency_cm-1": 224, "symmetry": "Ag", "relative_intensity": null, "raman_active": true, "kinetic_energy": "Na 87%"}, {"frequency_cm-1": 224, "symmetry": "Au (∥ b)", "relative_intensity": 0, "raman_active": false, "kinetic_energy": "O 61%, Na 38%"}, {"frequency_cm-1": 231, "symmetry": "Bu (⊥ b)", "relative_intensity": 4, "raman_active": false, "kinetic_energy": "Na 65%, O 28%"}, {"frequency_cm-1": 233, "symmetry": "Au (∥ b)", "relative_intensity": 5, "raman_active": false, "kinetic_energy": "Na 66%, O 32%"}, {"frequency_cm-1": 241, "symmetry": "Bu (⊥ b)", "relative_intensity": 3, "raman_active": false, "kinetic_energy": "Na 85%"}, {"frequency_cm-1": 243, "symmetry": "Ag", "relative_intensity": null, "raman_active": true, "kinetic_energy": "Na 74%, O 22%"}, {"frequency_cm-1": 273, "symmetry": "Ag", "relative_intensity": null, "raman_active": true, "kinetic_energy": "O 73%, Na 24%"}, {"frequency_cm-1": 279, "symmetry": "Bg", "relative_intensity": null, "raman_active": true, "kinetic_energy": "O 78%, Na 21%"}, {"frequency_cm-1": 285, "symmetry": "Bu (⊥ b)", "relative_intensity": 5, "raman_active": false, "kinetic_energy": "O 75%, Na 22%"}, {"frequency_cm-1": 288, "symmetry": "Au (∥ b)", "relative_intensity": 3, "raman_active": false, "kinetic_energy": "O 95%"}, {"frequency_cm-1": 305, "symmetry": "Au (∥ b)", "relative_intensity": 8, "raman_active": false, "kinetic_energy": "O 88%"}, {"frequency_cm-1": 310, "symmetry": "Bg", "relative_intensity": null, "raman_active": true, "kinetic_energy": "O 87%"}, {"frequency_cm-1": 344, "symmetry": "Ag", "relative_intensity": null, "raman_active": true, "kinetic_energy": "O 74%, Os 19%"}, {"frequency_cm-1": 347, "symmetry": "Bu (⊥ b)", "relative_intensity": 18, "raman_active": false, "kinetic_energy": "O 80%"}, {"frequency_cm-1": 349, "symmetry": "Au (∥ b)", "relative_intensity": 16, "raman_active": false, "kinetic_energy": "O 82%, Os 15%"}, {"frequency_cm-1": 355, "symmetry": "Bu (⊥ b)", "relative_intensity": 12, "raman_active": false, "kinetic_energy": "O 79%, Os 19%"}, {"frequency_cm-1": 370, "symmetry": "Ag", "relative_intensity": null, "raman_active": true, "kinetic_energy": "O 91%"}, {"frequency_cm-1": 383, "symmetry": "Bg", "relative_intensity": null, "raman_active": true, "kinetic_energy": "O 85%"}, {"frequency_cm-1": 386, "symmetry": "Ag", "relative_intensity": null, "raman_active": true, "kinetic_energy": "O 92%"}, {"frequency_cm-1": 392, "symmetry": "Bu (⊥ b)", "relative_intensity": 14, "raman_active": false, "kinetic_energy": "O 85%"}, {"frequency_cm-1": 415, "symmetry": "Ag", "relative_intensity": null, "raman_active": true, "kinetic_energy": "O 92%"}, {"frequency_cm-1": 416, "symmetry": "Au (∥ b)", "relative_intensity": 0, "raman_active": false, "kinetic_energy": "O 89%"}, {"frequency_cm-1": 416, "symmetry": "Bg", "relative_intensity": null, "raman_active": true, "kinetic_energy": "O 92%", "motion": "shifts OH groups"}, {"frequency_cm-1": 417, "symmetry": "Bu (⊥ b)", "relative_intensity": 0, "raman_active": false, "kinetic_energy": "O 94%"}, {"frequency_cm-1": 424, "symmetry": "Au (∥ b)", "relative_intensity": 2, "raman_active": false, "kinetic_energy": "O 97%", "motion": "shifts OH groups"}, {"frequency_cm-1": 428, "symmetry": "Bu (⊥ b)", "relative_intensity": 7, "raman_active": false, "kinetic_energy": "O 97%", "motion": "shifts OH groups"}, {"frequency_cm-1": 435, "symmetry": "Ag", "relative_intensity": null, "raman_active": true, "kinetic_energy": "O 93%", "motion": "shifts OH groups"}, {"frequency_cm-1": 437, "symmetry": "Bg", "relative_intensity": null, "raman_active": true, "kinetic_energy": "O 93%", "motion": "shifts OH groups"}, {"frequency_cm-1": 727, "symmetry": "Au (∥ b)", "relative_intensity": 70, "raman_active": false, "kinetic_energy": "O 92%", "motion": "stretches Os–O"}, {"frequency_cm-1": 761, "symmetry": "Bu (⊥ b)", "relative_intensity": 19, "raman_active": false, "kinetic_energy": "O 64%, H 30%", "motion": "stretches Os–O"}, {"frequency_cm-1": 761, "symmetry": "Ag", "relative_intensity": null, "raman_active": true, "kinetic_energy": "O 89%", "motion": "stretches Os–O"}, {"frequency_cm-1": 773, "symmetry": "Bu (⊥ b)", "relative_intensity": 76, "raman_active": false, "kinetic_energy": "O 88%", "motion": "stretches Os–O"}, {"frequency_cm-1": 774, "symmetry": "Au (∥ b)", "relative_intensity": 5, "raman_active": false, "kinetic_energy": "H 94%", "motion": "turns OH groups"}, {"frequency_cm-1": 776, "symmetry": "Ag", "relative_intensity": null, "raman_active": true, "kinetic_energy": "O 88%", "motion": "stretches Os–O"}, {"frequency_cm-1": 788, "symmetry": "Bg", "relative_intensity": null, "raman_active": true, "kinetic_energy": "O 89%", "motion": "stretches Os–O"}, {"frequency_cm-1": 797, "symmetry": "Bg", "relative_intensity": null, "raman_active": true, "kinetic_energy": "H 95%", "motion": "turns OH groups"}, {"frequency_cm-1": 801, "symmetry": "Bu (⊥ b)", "relative_intensity": 42, "raman_active": false, "kinetic_energy": "H 64%, O 33%", "motion": "turns OH groups"}, {"frequency_cm-1": 807, "symmetry": "Ag", "relative_intensity": null, "raman_active": true, "kinetic_energy": "H 89%", "motion": "turns OH groups"}, {"frequency_cm-1": 858, "symmetry": "Bu (⊥ b)", "relative_intensity": 1, "raman_active": false, "kinetic_energy": "O 99%", "motion": "stretches Os–O"}, {"frequency_cm-1": 865, "symmetry": "Ag", "relative_intensity": null, "raman_active": true, "kinetic_energy": "O 98%", "motion": "stretches Os–O"}, {"frequency_cm-1": 994, "symmetry": "Au (∥ b)", "relative_intensity": 13, "raman_active": false, "kinetic_energy": "H 93%", "motion": "turns OH groups"}, {"frequency_cm-1": 1012, "symmetry": "Bu (⊥ b)", "relative_intensity": 6, "raman_active": false, "kinetic_energy": "H 91%", "motion": "turns OH groups"}, {"frequency_cm-1": 1023, "symmetry": "Bg", "relative_intensity": null, "raman_active": true, "kinetic_energy": "H 92%", "motion": "turns OH groups"}, {"frequency_cm-1": 1031, "symmetry": "Ag", "relative_intensity": null, "raman_active": true, "kinetic_energy": "H 92%", "motion": "turns OH groups"}, {"frequency_cm-1": 3561, "symmetry": "Bg", "relative_intensity": null, "raman_active": true, "kinetic_energy": "H 94%", "motion": "stretches O–H"}, {"frequency_cm-1": 3561, "symmetry": "Ag", "relative_intensity": null, "raman_active": true, "kinetic_energy": "H 94%", "motion": "stretches O–H"}, {"frequency_cm-1": 3562, "symmetry": "Au (∥ b)", "relative_intensity": 100, "raman_active": false, "kinetic_energy": "H 94%", "motion": "stretches O–H"}, {"frequency_cm-1": 3580, "symmetry": "Bu (⊥ b)", "relative_intensity": 40, "raman_active": false, "kinetic_energy": "H 94%", "motion": "stretches O–H"}]}, "structure": {"cell": {"a": 5.72, "b": 9.213, "c": 5.906, "beta": 118.01}, "sites": [["Na", "2e", 0.0179, 0.25, 0.4799], ["Na", "4f", 0.4542, 0.0726, 0.2492], ["Os", "2e", 0.7824, 0.25, 0.8789], ["O", "2e", 0.1322, 0.25, 0.0166], ["O", "2e", 0.4634, 0.25, 0.6077], ["O", "4f", 0.1776, 0.5821, 0.3541], ["O", "4f", 0.2572, 0.6085, 0.9283], ["H", "4f", 0.0149, 0.5288, 0.2505]], "relaxed_in": "r²SCAN", "starting_structure": "a measured one from the Crystallography Open Database"}, "ground_state": {"method": "r²SCAN", "program": "dft", "energy_above_hull_meV_per_atom": 0, "magnetic_order": "antiferromagnetic"}, "notes_on_the_results": {"notes": ["The Born charges, as means over directions and each element's atoms, are 1.14 for Na, 4.56 for Os, −1.48 for O and 0.46 for H. A line's dipole needn't follow from the mean Born charges, since their principal values run from 0.87 to 1.38 for Na, from −3.12 to −0.65 for O and from 0.15 to 0.93 for H.", "The remaining notes are on the crystal's structure and ground state.", "Without a U, the gap in r²SCAN of a compound with moments on an open d shell can be several times too narrow."]}, "run_times": {"this_property": ["r²SCAN finite-difference Γ-point phonons with their ground state (48 atoms, 54 k-points, spin-polarised): 14 min on 16 vCPUs (AMD EPYC).", "r²SCAN single point with Berry-phase polarisation, 41 runs (48 atoms, 112 k-points, spin-polarised): 17 s to 6.5 min each on 16 vCPUs, summing to 76 min.", "HSE06 single point (48 atoms, 16 k-points, spin-polarised): 2.0 min on 16 vCPUs (Intel Xeon).", "HSE06 DFPT permittivity and Born charges with their ground state (48 atoms, 16 k-points, further k-points of its own for the field's response, spin-polarised): 9.2 min on 32 vCPUs (AMD EPYC).", "Together these used 29 vCPU-hours."]}}